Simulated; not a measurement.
{"formula": "OsCl4F2", "space_group": "P-1", "property": "band gap", "method": {"name": "HSE06, without phonons or spin–orbit coupling", "program": "dft", "known_error": "In our tests HSE06 and r²SCAN disagreed on which magnets are half-metals, as on Co₂MnSi and Co₂FeSi, and we have no test of one spin's gap against measurement."}, "notes": ["HSE06 exaggerates a metal's splitting of the spins, and can make a half-metal of one that really has no such gap, or no moments.", "The calculation keeps the crystal's symmetry, so it could miss a gap that needs orbitals or charges to order, or atoms to pair.", "Spin–orbit coupling, which is left out, can open a gap in a partly filled 4d or 5d shell.", "The remaining notes are on the crystal's structure and ground state.", "The crystal's molecules are separate and have unpaired electrons, so the run could miss a gap that needs those to stay on their own molecules, or the molecules to distort or pair up.", "Without a U, r²SCAN+rVV10 can turn an insulating oxide or halide with moments into a metal.", "The magnetic orders were compared without spin–orbit coupling, which is strong on Os, and can change which is lowest.", "r²SCAN+rVV10 can give a metal moments that are too large, or that the real one lacks, and can choose the wrong order."], "values": {"band_gap_eV": 0.0, "gap_of_one_spin_eV": 1.65}, "structure": {"cell": {"a": 5.081, "b": 6.013, "c": 5.795, "alpha": 116.51, "beta": 113.32, "gamma": 92.14}, "sites": [["Os", "1a", 0, 0, 0], ["Cl", "2i", 0.1559, 0.6344, 0.8728], ["Cl", "2i", 0.4338, 0.2099, 0.4155], ["F", "2i", 0.1649, 0.0963, 0.8104]], "relaxed_in": "r²SCAN+rVV10", "starting_structure": "a calculated one from the Alexandria database"}, "ground_state": {"method": "r²SCAN+rVV10", "program": "dft", "energy_above_hull_meV_per_atom": 19, "band_gap_eV": 0.0, "band_gap_with_spin_orbit_eV": 0.0, "magnetic_order": "ferromagnetic"}, "notes_on_the_results": {"notes": ["It is a half-metal in HSE06: the minority spin has a gap of 1.65 eV, with the Fermi level about 0.5 eV above the gap's lower edge.", "In r²SCAN+rVV10 it is a half-metal too."]}, "run_times": {"this_property": ["HSE06 single point with band energies, 2 runs (7 atoms, 150 k-points, bands at 17 k-points, spin-polarised): 1.8 to 1.9 min each on 16 vCPUs (Intel Xeon).", "PBEsol+U single point, 2 runs (7 atoms, 3×3×3 k-mesh, spin-polarised): 5 s each on 4 vCPUs (Intel Xeon).", "PBEsol+U search for the lowest filling of the orbitals (7 atoms, 3×3×3 k-mesh, spin-polarised, light settings): 7 s on 4 vCPUs (Intel Xeon).", "Together these used 61 vCPU-minutes."]}}